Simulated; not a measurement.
{"formula": "Fe3Ni2Pd", "space_group": "Cmmm", "property": "surface energy and work function", "of": {"face": "(0 0 1)", "terminations": ["Ni2Pd, with 3 Fe at 1.83 Å beneath it as cut", "3 Fe, with Ni2Pd at 1.83 Å beneath it as cut"]}, "method": {"name": "r²SCAN on a slab", "program": "dft", "known_error": "In our r²SCAN tests on four faces of Fe and Ni, work functions were 0.25 to 1.0 eV too low, and Fe's mean surface energy matched measurement; other magnets' are untested."}, "notes": ["The slab was started in the crystal's magnetic order, and no other was tried at the face.", "The surface stress is rough: in our test on one face of a metal, it went from 0.8 to 1.9 N/m with the mesh and the thickness.", "The moments are sizes, for each element's outermost atoms, however deep those lie. Each is within a sphere whose radius is about 0.4 of its atom's shortest bond, so a change in that bond at the face changes the value by that alone.", "The cut breaks 40.5 Fe–Ni (2.50 to 2.59 Å) and 20.2 Fe–Pd (2.58 to 2.61 Å) bonds per nm², for the two new faces together.", "The slab's two sides differ, so its energy and stress are their means, and any pair of numbers is in the order of the terminations.", "The slab is bare and stoichiometric. A learned potential (PET-OMat) chose its cut and starting positions, from which r²SCAN relaxed it, with its middle held. A reconstruction may have been missed, and no other thickness was tried.", "The remaining notes are on the crystal's structure and ground state.", "r²SCAN puts the magnetic metals Cr, Fe and Co too low in energy beside many of their compounds, so one that has been made can seem unstable, most of all where that element is among its competing phases.", "r²SCAN can give a metal moments that are too large, or that the real one lacks, and can choose the wrong order."], "values": {"mean_surface_energy_J_per_m2": 2.35, "work_function_eV": [4.48, 4.58], "mean_tensile_surface_stress_averaged_over_directions_N_per_m": 2.0, "outer_atoms_move_out_from_slab_middle_A": [{"Ni": -0.14, "Pd": 0.06}, {"Fe": -0.02}], "moment_within_spheres_of_topmost_atoms_μB": [{"Ni": 0.88, "Pd": 0.27, "Fe": 3.06}, {"Ni": 0.82, "Pd": 0.35, "Fe": 3.13}], "their_moment_within_spheres_in_the_crystal_μB": [{"Ni": 0.79, "Pd": 0.34, "Fe": 3.05}, {"Ni": 0.79, "Pd": 0.34, "Fe": 3.05}]}, "structure": {"cell": {"a": 3.652, "b": 10.821, "c": 3.652}, "sites": [["Fe", "2a", 0, 0, 0], ["Fe", "4i", 0, 0.3276, 0], ["Ni", "4j", 0, 0.1703, 0.5], ["Pd", "2c", 0.5, 0, 0.5]], "relaxed_in": "r²SCAN", "starting_structure": "a calculated one from the Alexandria database", "slab": {"atoms": 18, "thickness_A": 11.0, "surface_cell": {"a": 3.65, "b": 5.71, "gamma": 108.7}}}, "ground_state": {"method": "r²SCAN", "program": "dft", "energy_above_hull_meV_per_atom": 25, "magnetic_order": "ferromagnetic"}, "run_times": {"this_property": ["The learned potential PET-OMat, first guess at the structure, which DFT may not use (6 atoms): 10 s on 4 vCPUs (AMD EPYC).", "The learned potential PET-OMat, screening and relaxations of candidate slabs, 3 runs (at most 96 atoms): from 35 s (1 face) to 3.1 min (13 faces) on 16 vCPUs, summing to 4.3 min.", "r²SCAN relaxation in a fixed cell, 3 runs (spin-polarised, cell with vacuum): from 19 s (12 atoms, 100 k-points, 4 steps) to 3.0 min (30 atoms, 42 k-points, 5 steps) on 16 vCPUs, summing to 4.7 min.", "r²SCAN single point, 6 runs (spin-polarised): from 42 s (6 atoms, 2,700 k-points) to 2.4 min (30 atoms, 88 k-points, cell with vacuum) on 16 vCPUs (Intel Xeon), summing to 8.2 min.", "Together these used 4.6 vCPU-hours.", "These runs were for 3 cuts of its faces together."]}}